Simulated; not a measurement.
{"formula": "Y5Zn2Bi", "space_group": "I4/mcm", "property": "Bader charges", "method": {"name": "r²SCAN, with Bader's analysis of the density", "program": "our DFT code", "known_error": "In our tests on over 100 crystals, our DFT code's and VASP's mean charges of an element differed by 0.01 e in the median, and by about 0.3 e at most, in perchlorates, where our DFT code's match a calculation with all the electrons."}, "notes": ["Sites are numbered by element in the order of the structure's list, and are given only where an element's atoms differ by 0.05 e or more.", "A Bader charge is not an oxidation state: in a salt it's usually smaller, and in an alloy it also counts how the atoms share the space.", "Our own script averages the atoms' charges, and gives any maximum of the density on a bond between two like atoms of a non-metal or metalloid to those atoms.", "Electrons between the atoms, as in an electride, count as an atom's unless the density has a maximum there.", "The values leave out spin–orbit coupling."], "caution": "The crystal's structure or ground state is in some doubt; see the notes after the results.", "structure": {"cell": {"a": 8.147, "c": 12.942}, "sites": [["Y", "4c", 0, 0, 0], ["Y", "16l", 0.1537, 0.6537, 0.1415], ["Zn", "8h", 0.3612, 0.8612, 0], ["Bi", "4a", 0, 0, 0.25]], "relaxed_in": "r²SCAN", "starting_structure": "a calculated one from the Alexandria database"}, "values": {"mean_charges_e": {"Y": 1.32, "Zn": -2.11, "Bi": -2.09}, "charges_of_unlike_sites_e": {"Y1": 1.47, "Y2": 1.28}, "mean_basin_volumes_Å3": {"Y": 20.3, "Zn": 32.9, "Bi": 44.9}, "electrons_outside_the_atoms_per_formula_unit": 0.27}, "ground_state": {"method": "r²SCAN", "program": "our DFT code", "energy_above_hull_meV_per_atom": 0, "magnetic_order": "ferromagnetic", "kind_of_order_is_decided_in_this_method": false}, "notes_on_the_results": {"notes": ["The density has maxima away from the nuclei, whose 0.27 electrons per formula unit belong to no atom.", "The remaining notes are on the crystal's structure and ground state.", "DFT often gives a metal weak moments that the real one lacks, so this one's may not be real."]}, "run_times": {"this_property": ["Our DFT code, r²SCAN single point with Bader charges (16 atoms, 200 k-points, spin-polarised): 53 s on 16 vCPUs (AMD EPYC)."]}}